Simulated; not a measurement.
{"formula": "NbRuSb", "space_group": "F-43m", "property": "point defect", "of": {"defect": "interstitial H"}, "method": {"name": "r²SCAN supercell at one k-point, searched from several starting structures in PBEsol, corrected for its size, and set against HSE06's band edges", "program": "VASP 6.6.1, with our DFT code for the band edges and the permittivity, and pydefect 0.10.1 for the correction", "known_error": "Hydrogen's levels were 0.07 eV from measured ones on average in eight semiconductors; formation energies were 0.5 eV off for Schottky and Frenkel pairs, nearly all in halides, and a like calculation of neutral oxygen vacancies was 0.8 eV off."}, "notes": ["Charges from +1 to −1 were calculated, in a supercell of 48 atoms whose images lie 10.7 Å apart. There, at one mean-value k-point, away from Γ, VASP relaxed eleven defect structures with PBEsol, and then, with r²SCAN, the best at each charge that the defect held. A relaxation stops, often at its first step in the second functional, once it is predicted to gain under 4 meV more in the first or 8 meV in the second, and that gain is counted. One that runs out of steps may have up to 50 meV left. The size correction (after Kumagai and Oba) uses a static permittivity of 35.", "This method can miss carriers that trap themselves on low-spin Co in its oxides, so it may miss one on Ru here, and a shallow level may in truth be deep.", "H₂ is taken as no richer than at 1000 K and 1 bar, and all else is at 0 K.", "Only its likeliest places were calculated, so a lower one may have been missed. Only the nearest neighbours are listed, so longer bonds may be left out."], "caution": "The crystal's structure or ground state is in some doubt; see the notes after the results.", "values": {"host_band_gap_eV": 1.02, "stable_charges": [1, 0], "transition_levels": [{"charges": "+1/0", "above_valence_band_eV": 1.01, "below_conduction_band_eV": 0.0, "kind": "shallow donor"}], "formation_energy_with_fermi_level_at_valence_band_top_eV": {"+1": 0.68, "0": 1.7, "-1": 3.25}, "formation_energy_with_fermi_level_in_mid_gap_eV": 1.19, "growth_for_these_energies": {"favours_the_defect": "most", "chemical_potentials_from_elements_at_0_K_eV": {"H": -0.71}, "in_equilibrium_with": ["H₂ gas at 1000 K and 1 bar"]}}, "structure": {"cell": {"a": 6.162}, "sites": [["Nb", "4a", 0, 0, 0], ["Ru", "4c", 0.25, 0.25, 0.25], ["Sb", "4b", 0.5, 0.5, 0.5]], "relaxed_in": "r²SCAN", "starting_structure": "a calculated one from the Materials Project"}, "ground_state": {"method": "r²SCAN", "program": "our DFT code", "energy_above_hull_meV_per_atom": 0, "magnetic_order": "none"}, "notes_on_the_results": {"notes": ["Aligned by the mean electrostatic potential, HSE06's valence-band top lies 0.29 eV below r²SCAN's, and its conduction-band bottom 0.17 eV above r²SCAN's, whose gap is 0.55 eV with the supercell's settings. These values leave out spin–orbit coupling, which narrows the ground state's gap by 0.02 eV. Unless it is said below, a deep level stays put while those edges move, so its depth changes by that edge's shift.", "The level (+1/0) is shallow: no deeper state of its electron was found by a search that began in PBEsol, and a hydrogen-like model with a calculated band mass of 0.31 free-electron masses binds it by under 0.01 eV. No negative state was found to be stable in the gap (though the crossing (+1/−1) lies only 0.27 eV inside the conduction band).", "At a charge of +1, it has 1 Ru at 1.65 Å.", "At a charge of −1 it or the atoms near it can rearrange, but the best such structure that was found misses being stable by 0.54 eV where it comes nearest: it has 1 Nb at 1.77 Å.", "The remaining notes are on the crystal's structure and ground state.", "Without spin–orbit coupling, a narrow gap in r²SCAN of a compound of Sb, Te, Hg or Tl can be too wide as well as too narrow."]}, "run_times": {"this_property": ["Our DFT code, r²SCAN single point (3 atoms, 6×6×6 k-mesh): 6 s on 4 vCPUs (AMD EPYC).", "Our DFT code, HSE06 single point with band energies (3 atoms, 6×6×6 k-mesh, bands at 3 k-points): 20 s on 16 vCPUs (AMD EPYC).", "Our DFT code, r²SCAN single point with band energies (3 atoms, 7×7×7 k-mesh, bands at 4 k-points): 5 s on 4 vCPUs (AMD EPYC).", "Our DFT code, r²SCAN DFPT Γ-point phonons, permittivity and Born charges with their ground state (3 atoms, 6×6×6 k-mesh, further k-points of its own for the field's response): 14 s on 4 vCPUs (AMD EPYC).", "pydefect, finite-size charge corrections, 11 runs: 2 to 3 s each on 4 vCPUs, summing to 24 s.", "Its runs, timed or not, include those on the perfect crystal, and any on an element, but not those behind its hull of competing phases."]}}